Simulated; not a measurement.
{"formula": "Y4CuO7", "space_group": "C2/m", "property": "dielectric response", "method": {"name": "r²SCAN finite displacements for the vibrations and the Born charges, by forces and Berry phases, and HSE06 perturbation theory for the electronic permittivity, at 0 K, in its magnetic order and averaged over that order's domains", "program": "dft", "known_error": "In our tests of this method on magnetic insulators in which HSE06 gave a value, most of them with a U, the electronic permittivity was typically 5% from the measured one (12 crystals, whose mean errors reached 10%), and the static one typically 7% (15, many measured at room temperature, whose mean errors reached 21%)."}, "notes": ["Perturbation theory here doesn't take r²SCAN with spin, so the electronic permittivity is HSE06's, on the same structure.", "The indices and the reflectance, at normal incidence, hold well below the gap and above the vibrations, and the polarisability is by Clausius and Mossotti's relation. A single permittivity is a mean over directions, and the single index and the reflectance follow from the mean electronic permittivity. The principal indices are listed lowest first, and the birefringence is their spread.", "Tensors have x along a and y in the plane of a and b, and a Born tensor is that of the atom at its site's listed position, with a row for each direction of the field. An element's sites are numbered in the structure's order.", "The listed frequencies are harmonic, at Γ and transverse, with each degenerate set given once. Stability away from Γ wasn't calculated.", "The remaining notes are on the crystal's structure and ground state.", "r²SCAN can choose the wrong magnetic order, or give one to a crystal that really has none."], "caution": "Some of these results are doubtful; see the notes after them.", "values": {"static_permittivity": 19.5, "electronic_permittivity": 4.21, "ionic_permittivity": 15.3, "refractive_index": 2.05, "principal_refractive_indices": [1.944, 2.066, 2.138], "birefringence": 0.195, "reflectance_below_the_gap": 0.119, "electronic_polarisability_Å3_per_formula_unit": 19.1, "static_permittivity_tensor": [[15.3, 0, -3.5], [0, 22.8, 0], [-3.5, 0, 20.4]], "electronic_permittivity_tensor": [[4.23, 0, -0.13], [0, 4.57, 0], [-0.13, 0, 3.82]], "born_charges_e": [{"site": "Y1", "mean": 3.81, "tensor": [[3.97, 0, 0.05], [0, 4.01, 0], [-0.15, 0, 3.44]]}, {"site": "Y2", "mean": 3.82, "tensor": [[3.93, 0, -0.08], [0, 3.78, 0], [0.07, 0, 3.75]]}, {"site": "Cu", "mean": 1.57, "tensor": [[1.71, 0, -0.54], [0, 2.37, 0], [-0.49, 0, 0.63]]}, {"site": "O1", "mean": -2.14, "tensor": [[-1.99, 0, -0.31], [0, -2.91, 0], [-0.32, 0, -1.51]]}, {"site": "O2", "mean": -2.28, "tensor": [[-2.72, 0, 0.18], [0, -2.15, 0], [0.27, 0, -1.96]]}, {"site": "O3", "mean": -2.5, "tensor": [[-2.41, 0, 0.27], [0, -2.66, 0], [0.25, 0, -2.43]]}, {"site": "O4", "mean": -2.57, "tensor": [[-2.63, 0, 0.01], [0, -2.71, 0], [-0.04, 0, -2.36]]}], "infrared_active_frequencies_cm-1": [106, 106, 142, 169, 221, 223, 243, 289, 296, 321, 397, 405, 423, 479, 486, 522, 565, 606], "permittivity_that_each_adds": [2.92, 2.61, 0.38, 0.77, 0.18, 1.23, 0.46, 1.61, 1.0, 1.93, 0.86, 0.23, 0.35, 0.4, 0.05, 0.06, 0.08, 0.15], "other_optical_frequencies_cm-1": [114, 119, 158, 182, 210, 245, 267, 274, 366, 383, 418, 508, 510, 543, 580], "highest_polar_longitudinal_frequency_cm-1": 684}, "structure": {"cell": {"a": 12.511, "b": 3.842, "c": 8.905, "beta": 133.77}, "sites": [["Y", "4i", 0.2531, 0, 0.8446], ["Y", "4i", 0.4134, 0, 0.6044], ["Cu", "2a", 0, 0, 0], ["O", "2b", 0, 0.5, 0], ["O", "4i", 0.0899, 0, 0.8917], ["O", "4i", 0.2056, 0, 0.5575], ["O", "4i", 0.3664, 0, 0.3026]], "relaxed_in": "r²SCAN", "starting_structure": "a calculated one from the Alexandria database"}, "ground_state": {"method": "r²SCAN", "program": "dft", "energy_above_hull_meV_per_atom": 59, "magnetic_order": "antiferromagnetic"}, "notes_on_the_results": {"notes": ["Of the 15.3 that the ions add to the mean permittivity, 2.92 comes from the vibration at 106 cm⁻¹ (kinetic energy 39% O, 31% Cu and 30% Y), 2.61 from that at 106 cm⁻¹ (46% Y, 27% O and 26% Cu) and 1.93 from that at 321 cm⁻¹ (85% O and 12% Y). The polar vibrations' mean frequency, weighted by what each adds and taken over inverse squares, is 155 cm⁻¹.", "The lowest optical vibration's kinetic energy is 39% O, 31% Cu and 30% Y, and the highest one's 87% O and 13% Cu.", "Where the gap without exact exchange is narrow or closed, as it is here, HSE06's electronic permittivity can be far off.", "Whether it has a gap depends on its magnetic state, since it is a metal in at least one other that was tried.", "The structure's symmetry forbids piezoelectricity.", "For comparison, the crystal was relaxed again and calculated wholly in PBEsol, with a U of 7 eV on Cu. Its volume there is 1.6% smaller. That gives a mean electronic permittivity of 5.50 and a static one of 21.7, with the lowest vibration at 99 cm⁻¹. That relaxation, and any run in PBEsol with phonons or Berry phases, count in this record's times, but not in its values.", "The remaining notes are on the crystal's structure and ground state.", "Without a U, the gap in r²SCAN of a compound with moments on an open d shell can be several times too narrow."]}, "run_times": {"this_property": ["r²SCAN finite-difference Γ-point phonons with their ground state (24 atoms, 84 k-points, spin-polarised): 76 min on 16 vCPUs (AMD EPYC).", "r²SCAN single point with Berry-phase polarisation, 37 runs (24 atoms, 180 k-points, spin-polarised): 3.3 to 8.1 min each on 16 vCPUs (AMD EPYC), summing to 3.8 h.", "HSE06 single point (24 atoms, 36 k-points, spin-polarised): 90 s on 16 vCPUs (AMD EPYC).", "HSE06 DFPT permittivity and Born charges with their ground state (24 atoms, 36 k-points, spin-polarised): 46 min on 32 vCPUs (AMD EPYC).", "PBEsol+U single point, 3 runs (24 atoms, spin-polarised): from 9 s (36 k-points) to 37 s (144 k-points) on 16 vCPUs (AMD EPYC), summing to 61 s.", "PBEsol+U single point, 2 runs (24 atoms, 18 k-points, spin-polarised, light settings): 14 to 15 s each on 4 vCPUs (AMD EPYC).", "PBEsol+U search for the lowest filling of the orbitals, 2 runs (24 atoms, 12 k-points, spin-polarised, light settings): 15 to 16 s each on 4 vCPUs (AMD EPYC).", "PBEsol+U relaxation (24 atoms, 36 k-points, spin-polarised, 6 steps): 21 s on 16 vCPUs (AMD EPYC).", "PBEsol+U single point with band energies, 2 runs (24 atoms, 144 k-points, spin-polarised): 39 s (bands at 128 k-points) and 39 s (bands at 76 k-points) on 16 vCPUs (AMD EPYC).", "PBEsol+U DFPT Γ-point phonons, permittivity and Born charges with their ground state (24 atoms, 48 k-points, 6×6×6 k-mesh for the field's response in a reduced basis, spin-polarised): 20 min on 32 vCPUs (AMD EPYC).", "Together these used 117 vCPU-hours."]}}